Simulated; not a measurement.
{"formula": "LaZr9O20", "space_group": "P1", "property": "band gap and magnetic moments under pressure", "method": {"name": "r²SCAN, from cells of slightly less and more volume with the shape and atoms relaxed, at 0 K", "program": "dft", "known_error": "In our tests of r²SCAN on nine mostly stiff crystals without moments, the gap's dE/d ln V was on average 1.0 eV from the measured one and its dE/dP 7 meV per GPa, though a soft crystal's error per GPa can be many times that, and those tests say nothing of a magnet's slopes."}, "notes": ["The remaining notes are on the crystal's structure and ground state.", "Where the moments lie on non-metals, the gap in r²SCAN can be far narrower than a hybrid functional's.", "r²SCAN can choose the wrong magnetic order, or give one to a crystal that really has none."], "caution": "Some of these results are doubtful; see the notes after them.", "structure": {"cell": {"a": 6.369, "b": 7.333, "c": 8.425, "alpha": 75.19, "beta": 77.26, "gamma": 71.09}, "sites": [["La", "1a", -0.0005, -0.0017, 0.0002], ["Zr", "1a", 0.1982, 0.3097, 0.6034], ["Zr", "1a", 0.2042, 0.8151, 0.6034], ["Zr", "1a", 0.3876, 0.1026, 0.2209], ["Zr", "1a", 0.4182, 0.6161, 0.2086], ["Zr", "1a", 0.5881, 0.9139, 0.8062], ["Zr", "1a", 0.6098, 0.4273, 0.7934], ["Zr", "1a", 0.794, 0.7022, 0.4175], ["Zr", "1a", 0.804, 0.2099, 0.4014], ["Zr", "1a", 0.9769, 0.5021, 0.0102], ["O", "1a", 0.0221, 0.2074, 0.1708], ["O", "1a", 0.133, 0.5645, 0.4226], ["O", "1a", 0.1518, 0.6472, 0.0929], ["O", "1a", 0.1806, 0.1349, 0.4433], ["O", "1a", 0.2421, 0.9838, 0.7498], ["O", "1a", 0.3171, 0.5166, 0.6894], ["O", "1a", 0.3432, 0.3542, 0.0059], ["O", "1a", 0.3996, 0.9186, 0.052], ["O", "1a", 0.4083, 0.7928, 0.3716], ["O", "1a", 0.5124, 0.3152, 0.283], ["O", "1a", 0.5332, 0.1593, 0.6024], ["O", "1a", 0.5982, 0.7265, 0.6439], ["O", "1a", 0.6222, 0.5825, 0.9652], ["O", "1a", 0.6679, 0.1326, 0.8807], ["O", "1a", 0.7227, 0.9593, 0.2451], ["O", "1a", 0.7698, 0.547, 0.2409], ["O", "1a", 0.8138, 0.3868, 0.5571], ["O", "1a", 0.9165, 0.9131, 0.5008], ["O", "1a", 0.9274, 0.7721, 0.8309], ["O", "1a", 0.9814, 0.3438, 0.8278]], "relaxed_in": "r²SCAN", "starting_structure": "a calculated one from the Alexandria database"}, "values": {"gap_slope_with_pressure_meV_per_GPa": -1.4, "gap_slope_with_log_volume_eV": 0.27, "least_direct_gap_slope_with_log_volume_eV": null, "log_moment_slope_with_log_volume": null, "hydrostatic_bulk_modulus_GPa": 198}, "ground_state": {"method": "r²SCAN", "program": "dft", "energy_above_hull_meV_per_atom": 80, "band_gap_eV": 1.09, "magnetic_order": "ferromagnetic", "kind_of_order_is_decided_in_this_method": false}, "notes_on_the_results": {"notes": ["With 2% less and more volume (steps of 0.02 in ln V), and the shape and atoms relaxed, in the same magnetic order, the pressure changes by +4.25 and −3.65 GPa, which is a bulk modulus of 198 GPa. Each 1% of volume changes a by 0.43%, b by 0.30% and c by 0.21%, and the angles too.", "The r²SCAN gap changes by −6 meV when squeezed and by +5 meV when stretched, so dE/d ln V is 0.27 eV and dE/dP is −1.4 meV per GPa.", "The least direct gap is given no slope, since the cell folds the bands of a smaller one.", "The moments are too weak for a slope, at 0.040 μB per atom. From the squeezed cell to the stretched one, the integral of the spin density's size is 0.039, 0.040 and 0.040 μB per atom.", "A slope of under 1 eV in the volume is within the method's error, so even its sign is unsure.", "The remaining notes are on the crystal's structure and ground state.", "Learned potentials relaxed some other structures of this formula and put them higher, and DFT didn't calculate them, so one may still be lower.", "The magnetic order is undecided, since the lowest states are too close to rank with confidence.", "The gap depends on the order: in r²SCAN and on the same k-points, another state, with opposed spins and no net moment, has a gap that is 0.07 eV wider."]}, "run_times": {"this_property": ["r²SCAN relaxation in a fixed cell, 11 runs (30 atoms, 120 k-points, spin-polarised): from 2.6 min (5 steps) to 5.3 min (7 steps) on 16 vCPUs, summing to 47 min.", "r²SCAN single point with band energies, 3 runs (30 atoms, 120 k-points, spin-polarised): from 72 s (bands at 78 k-points) to 1.8 min (bands at 79 k-points) on 16 vCPUs (AMD EPYC), summing to 4.3 min.", "Together these used 14 vCPU-hours."]}}